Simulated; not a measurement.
{"material": "amorphous Si₅₅Al₄₅ oxynitride with 38% N", "family": "silicate glasses and oxynitrides", "design": {"base": "Al", "second": "Si", "second_percent": 55, "third": null, "third_percent": 0, "fourth": null, "fourth_percent": 0, "nitrogen": 38}, "nominal_atomic_percent": {"Al": 18.06, "N": 22.75, "O": 37.12, "Si": 22.07}, "method": "The learned potential PET-MAD-S 1.6 cooled 6 melts of about 100 atoms (starting temperature 3800 to 4300 K) at 83 to 95 K/ps, with its pressure corrected to DFT's, to 45% of their starting temperature, and then to 300 K in a few ps. r²SCAN+rVV10 then relaxed each glass's atoms and volume at 0 K. Springs kept the hot anions from pairing. So fast a quench leaves more disorder than a real glass has, and the composition may really crystallise or unmix. VASP then calculated the cells in r²SCAN+rVV10 at one k-point, without spin. A cell counts as relaxed if no force is over 0.15 eV/Å. A learned potential proposes how the ions follow a strain or a field, and directions in which it slides are pinned. That can leave one cell's modulus a fifth too high. The moduli are Voigt's averages, an upper bound. Neighbours are counted within 1.32 times the cation's usual distance to its three nearest anions, and their means are over the cations. The mean bond length averages each kind of bond's median. The formation energy is from the elements' crystals and molecules, whose runs had their own cutoff and k-meshes, with no correction. The electrons' responses are plain r²SCAN's. The spectrum is of independent electrons on a finer mesh, with the empty bands raised by HSE06's shift. Tauc's line is fitted where α is 30,000 to 200,000 per cm, and no gap is given where it ends well below the cells' lowest transitions. The index is at 633 nm, from ε∞ in a finite field, with that spectrum's dispersion.", "check_against_measurements": {"summary": "Against measurements on dense films and bulk glasses of oxides and oxynitrides, this method's mean error, and its root-mean-square error in a change, were: density 1% low and 5% (45 cases); Young's modulus 18% low and 21% (29 cases); index 1% high and 3% (34 cases); dielectric constant κ 3% low and 37% (76 cases); Tauc gap 13% low and 23% (31 cases, and 1 with no value). Over amorphous materials of all sorts, they were 1% high and 2% for 50 bond lengths, and 1% high and 13% for 53 coordination numbers. No formation energy or thermal conductivity was compared.", "properties": {"density": {"bar": "met", "least_change_taken_as_resolved": "12%"}, "Young's modulus": {"bar": "missed, with an error in a change of 21% (23% among films), against a bar of 11% and 64% for predicting no change", "least_change_taken_as_resolved": "26%"}, "refractive index": {"bar": "missed, with an error in a change of 4.1% among films, against a bar of 3.5% and 19% for predicting no change", "least_change_taken_as_resolved": "7%"}, "dielectric constant κ": {"bar": "missed, with an error in a change of 37% (45% among films), against a bar of 15% and 90% for predicting no change", "least_change_taken_as_resolved": "57%"}, "Tauc gap": {"bar": "missed, with an error in a change of 23%, against a bar of 9% and 39% for predicting no change", "least_change_taken_as_resolved": "26%"}, "mean bond length": {"bar": "missed, with an error in a change of 2.7% among films, against a bar of 2% and 22% for predicting no change", "least_change_taken_as_resolved": "4%"}, "mean coordination number": {"bar": "missed, with an error in a change of 13% (15% among films), against a bar of 10% and 69% for predicting no change", "least_change_taken_as_resolved": "17%"}}}, "density_g_per_cm3": {"mean": 2.928, "standard_error": 0.012, "cells": 6}, "youngs_modulus_gpa": {"mean": 158.475, "standard_error": 2.152, "cells": 6}, "refractive_index": {"mean": 1.779, "standard_error": 0.003, "cells": 4}, "static_dielectric_constant": {"mean": 7.917, "standard_error": 0.189, "cells": 4}, "tauc_gap_ev": {"mean": 5.319, "standard_error": 0.134, "cells": 4}, "mean_coordination": {"mean": 4.179, "standard_error": 0.019, "cells": 6}, "mean_bond_length_angstrom": {"mean": 1.76, "standard_error": 0.001, "cells": 6}, "formation_energy_ev_per_atom": {"mean": -2.266, "standard_error": 0.01, "cells": 6}, "reuss_lower_bound_on_youngs_modulus_gpa": 143.127, "neighbours": {"Al": {"N": {"number": 1.759, "median_distance_angstrom": 1.878}, "O": {"number": 2.593, "median_distance_angstrom": 1.834}}, "N": {"Al": {"number": 1.397, "median_distance_angstrom": 1.878}, "Si": {"number": 1.838, "median_distance_angstrom": 1.719}}, "O": {"Al": {"number": 1.261, "median_distance_angstrom": 1.834}, "Si": {"number": 1.275, "median_distance_angstrom": 1.645}}, "Si": {"N": {"number": 1.894, "median_distance_angstrom": 1.719}, "O": {"number": 2.144, "median_distance_angstrom": 1.645}}}, "spectrum": {"note": "Near and below the gap it includes the defect states that so fast a quench leaves.", "photon_energy_ev": [4.3, 4.8, 5.3, 5.8, 6.3, 6.8, 7.3, 7.8, 8.3], "epsilon_2": [0.005, 0.028, 0.069, 0.131, 0.283, 0.53, 0.886, 1.341, 1.763]}, "notes_on_the_results": {"remarks": ["HSE06's highest filled and lowest empty levels at Γ, which may be a defect's, lie 4.72, 3.83, 4.43, 4.17 eV apart in the cells. It puts the six levels on each side of the gap 0.95 eV further apart, on average, than r²SCAN does.", "Tauc's line is fitted to the cells' mean r²SCAN spectrum of independent electrons, raised by that much, where α is 30,000 to 200,000 cm⁻¹. α first reaches 10,000 cm⁻¹ at 5.35 eV and 100,000 cm⁻¹ at 6.90 eV.", "The cells' own indices are 1.780, 1.780, 1.771, 1.786, and those cells' mean density is 2.941 g/cm³."]}, "run_times": ["melt and quench on the learned potential PET-MAD-S 1.6 (with VASP's single points, to correct its pressure), 6 runs (97 to 102 atoms): 5,238 to 6,660 s each on 4 vCPUs (AMD EPYC, Intel Xeon).", "r²SCAN+rVV10 relaxation in VASP, 6 runs (97 to 102 atoms): 261 to 416 s each on 16 vCPUs (AMD EPYC, Intel Xeon).", "r²SCAN response to a field in VASP, 4 runs (97 to 102 atoms): 392 to 834 s each on 16 vCPUs (AMD EPYC, Intel Xeon).", "r²SCAN+rVV10 force constants in VASP, 4 runs (97 to 102 atoms): 314 to 1,457 s each on 16 vCPUs (AMD EPYC, Intel Xeon).", "r²SCAN+rVV10 elastic constants in VASP, 6 runs (97 to 102 atoms): 663 to 818 s each on 16 vCPUs (AMD EPYC).", "HSE06 levels in VASP, 4 runs (97 to 102 atoms): 78 to 121 s each on 16 vCPUs (AMD EPYC, Intel Xeon).", "r²SCAN optical spectrum in VASP, 4 runs (97 to 102 atoms): 323 to 601 s each on 16 vCPUs (AMD EPYC, Intel Xeon)."]}